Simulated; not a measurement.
{"material": "amorphous SiO₂/largely crystalline HfO₂ with an oxide layer of 50% Ga and 50% Ta", "family": "dipole layers between amorphous silica and largely crystalline hafnia", "design": {"dopant": "Ta", "codopant": "Ga", "share": 50}, "added_cations_1e14_per_cm2": {"Ga": 3.63, "Ta": 3.63}, "method": "Learned potentials made this structure. NEP89 quenched the two films, and PET-MAD relaxed them, and then, with every mass set to 25 u, melted the middle of the stack at 5000 K, held it at 3200 K for 4.5 ps, cooled it to 1400 K in 9 ps and then to 100 K, and relaxed it. r²SCAN at 500 eV (PAW, Γ point, dipole correction) then relaxed it for up to 12 steps, towards 0.12 eV/Å. Atoms tagged 0 stayed where the potentials put them, and those tagged 2 moved as one body. The undoped stacks' and crystalline oxides' values were calculated beforehand in the DFT code, with the same PAW files. A threshold shift is the vacuum step of a blank, which is the same stack with a layer of HfO₂, less this stack's.", "check_against_measurements": "This method missed its check: for six elements, differences between mean shifts were 0.32 V off, where 0.25 was allowed and predicting no change gives 0.44. That supports a large change's direction, and not its size. The other quantities are unchecked. No measured shift was compared for Ga.", "limits": "There is no silicon channel, gate metal or fixed charge, and the layer was put at the interface by hand. The potentials have no explicit long-range electrostatics. PET-MAD's energies favour large dipoles more than r²SCAN's do, so it probably exaggerates differences between layers. The slab's free faces can set its gap. The melt's height is fixed by an assumed volume for each oxide, which the added thickness mostly repeats.", "note": "This is one small glass. Its step scatters from glass to glass by 0.6 to 1.2 V, depending on the layer, so only the mean of many is a prediction. A state's shares are as the DFT code divides it among the atoms, and another division would give other shares.", "zero_of_the_shifts": "The blank only adds HfO₂ to HfO₂, which should shift nothing, yet its vacuum step lies 0.26 ± 0.05 V from that of the stack with no layer, for an unknown cause. So the zero of these shifts is unsure by about that much, and those from the blank were mostly more negative than the measured ones.", "threshold_shift_of_all_cells_V": {"mean": 0.022, "standard_error": 0.058, "cells": 127, "mean_from_the_stack_with_no_layer": 0.29}, "r2SCAN": {"vacuum_step_hafnia_less_silica_eV": -0.912, "slab_gap_eV": 3.437, "highest_filled_state_shares": {"O": 0.96, "Si": 0.0, "Hf": 0.04, "Ga": 0.0, "Ta": 0.0}, "lowest_empty_state_shares": {"O": 0.37, "Si": 0.01, "Hf": 0.12, "Ga": 0.03, "Ta": 0.46}, "threshold_shift_V": -0.946, "largest_force_left_eV_per_angstrom": 0.072, "dopants": {"Ga": {"effective_coordination_number": 3.62, "oxygen_bond_angstrom": 1.818, "share_of_its_oxygens_on_Si": 0.5, "share_of_its_oxygens_on_Hf": 0.33}, "Ta": {"effective_coordination_number": 4.44, "oxygen_bond_angstrom": 1.917, "share_of_its_oxygens_on_Si": 0.06, "share_of_its_oxygens_on_Hf": 0.82}}, "Si_O_Si_bridges": 43, "oxygens_on_one_Si": 10, "O_O_bonds": 0}, "structure_from_the_learned_potentials": {"cell_angstrom": [10.5, 10.5, 29.0], "elements": "O O Si O Si O O O O O Si Si O O O O O O O Si O O Si O O O O O Si O O O O Si O Si O Si O O Si O O O Si O O O Si O Si Si Si Si Si O O O O O O O O O Si Si Si Si O Si O Si Hf O O O Hf Hf O O O O O O Hf Hf O O O O O O O O O O O O O O O Hf Hf O O Hf Hf O O Hf Hf O O O Hf O O Hf Hf Hf O Hf O O O O O Hf O O Hf Hf O Hf O O O O Hf Hf O O Hf Hf Ga O O Ga O Ga O O Ta Ta O O O Ta O Ta O O Ga O O O O O", "tags": "000100110111100000111011001101010000010101100100101111111100111110000000112212212121222121111221222222112111122221221122112121122211211112121112111111111111111111111111", "positions_angstrom": [[3.497, 2.172, 6.126], [4.709, 10.22, 8.453], [0.591, 2.062, 8.488], [7.409, 2.542, 8.867], [2.102, 1.363, 6.136], [1.678, 7.81, 5.028], [8.593, 4.488, 10.117], [2.094, 3.741, 11.074], [9.574, 1.588, 8.144], [0.605, 1.984, 10.07], [7.212, 3.988, 9.47], [9.26, 5.332, 11.34], [4.251, 3.382, 11.987], [1.025, 2.388, 5.471], [9.637, 4.157, 6.219], [4.038, 8.484, 5.68], [7.383, 0.137, 8.095], [5.687, 0.768, 6.286], [4.653, 7.626, 10.808], [3.414, 4.637, 11.344], [9.884, 6.536, 10.456], [10.448, 8.305, 8.761], [4.503, 1.058, 9.412], [6.316, 3.798, 10.805], [1.365, 6.654, 7.409], [8.922, 6.267, 7.84], [8.005, 8.12, 9.599], [2.32, 7.674, 9.669], [2.509, 8.99, 5.786], [8.13, 5.81, 12.43], [2.26, 10.498, 5.261], [3.065, 1.316, 10.091], [4.19, 7.248, 8.057], [8.236, 1.189, 8.963], [9.948, 6.637, 5.493], [6.011, 10.142, 7.427], [7.526, 5.428, 5.799], [3.788, 6.969, 9.592], [5.747, 3.474, 6.201], [3.906, 8.509, 13.232], [4.978, 2.168, 6.74], [10.399, 4.6, 12.186], [1.519, 2.946, 14.218], [4.911, 2.234, 8.384], [9.001, 5.64, 6.348], [5.908, 6.978, 13.057], [5.216, 6.1, 6.161], [1.629, 1.094, 7.685], [1.936, 2.128, 10.939], [0.963, 3.523, 7.848], [4.46, 7.249, 12.391], [9.271, 7.228, 9.109], [5.96, 3.065, 14.375], [1.672, 1.32, 13.866], [7.013, 5.934, 13.576], [3.768, 5.361, 9.92], [3.508, 5.884, 12.416], [2.636, 8.764, 15.856], [6.573, 4.87, 8.254], [2.074, 9.091, 7.339], [6.168, 2.122, 13.07], [5.492, 1.238, 10.71], [8.468, 0.61, 10.44], [4.439, 3.019, 15.052], [5.613, 2.59, 11.611], [6.244, 4.941, 6.647], [4.938, 7.596, 6.689], [1.471, 7.997, 8.334], [6.199, 8.6, 6.961], [1.042, 6.544, 5.81], [1.518, 5.007, 5.526], [0.704, 3.779, 6.246], [9.865, 9.712, 19.717], [4.634, 0.324, 20.244], [6.314, 6.522, 22.157], [9.814, 3.999, 21.967], [8.632, 3.646, 16.244], [8.064, 5.406, 22.449], [8.06, 9.286, 23.902], [8.055, 10.457, 20.278], [6.314, 3.997, 21.965], [7.628, 2.764, 20.018], [2.814, 6.521, 22.158], [7.267, 8.422, 17.051], [4.563, 5.407, 22.449], [1.062, 0.159, 22.434], [8.067, 6.847, 23.969], [8.391, 10.487, 14.987], [9.813, 1.278, 22.149], [6.75, 2.6, 15.725], [2.702, 5.793, 15.54], [5.796, 10.1, 15.588], [5.348, 2.79, 19.141], [4.561, 9.287, 23.906], [4.564, 6.846, 23.972], [0.837, 5.009, 20.233], [6.311, 9.25, 21.953], [4.562, 4.033, 23.918], [9.814, 6.524, 22.147], [4.561, 1.591, 23.963], [9.814, 9.253, 21.951], [6.314, 7.996, 23.539], [5.172, 2.396, 17.19], [10.163, 7.65, 19.567], [2.814, 9.247, 21.952], [0.604, 2.023, 17.864], [9.47, 3.515, 20.051], [10.032, 1.686, 19.483], [6.391, 6.546, 19.044], [1.062, 5.407, 22.447], [9.814, 7.994, 23.534], [1.064, 4.033, 23.919], [1.063, 1.59, 23.965], [2.237, 2.421, 19.201], [2.814, 7.996, 23.54], [2.812, 1.274, 22.147], [1.484, 0.297, 17.466], [4.029, 9.667, 14.812], [9.813, 2.74, 23.547], [6.313, 2.74, 23.545], [7.636, 6.387, 15.031], [0.622, 9.322, 16.409], [8.062, 4.033, 23.921], [1.193, 10.302, 20.185], [2.812, 3.997, 21.964], [4.497, 5.078, 20.281], [9.93, 4.271, 18.22], [4.562, 0.158, 22.433], [1.058, 6.846, 23.969], [6.313, 1.274, 22.151], [6.454, 1.128, 19.844], [2.999, 0.052, 19.061], [8.063, 1.591, 23.967], [3.09, 7.212, 17.195], [8.982, 6.456, 17.331], [2.148, 5.813, 18.394], [3.246, 8.685, 18.504], [1.062, 9.286, 23.905], [2.751, 4.254, 19.679], [8.063, 0.16, 22.434], [10.07, 8.304, 14.952], [8.221, 5.184, 20.34], [6.398, 4.528, 19.731], [2.813, 2.74, 23.543], [10.359, 3.937, 13.838], [6.973, 4.538, 17.502], [1.401, 3.435, 16.71], [9.57, 9.766, 13.828], [0.877, 7.476, 17.185], [9.439, 6.7, 15.513], [1.6, 1.275, 12.265], [3.11, 0.803, 14.363], [2.827, 4.011, 15.743], [6.782, 6.545, 17.307], [9.17, 8.961, 12.335], [10.182, 5.06, 15.342], [0.588, 0.23, 14.496], [0.131, 6.205, 18.541], [6.78, 0.919, 17.842], [7.447, 10.165, 16.525], [9.508, 9.749, 17.643], [3.851, 3.979, 17.366], [8.508, 9.371, 10.771], [4.018, 0.898, 17.458], [9.4, 2.007, 16.806], [8.817, 3.163, 14.337], [6.21, 4.579, 13.923], [5.024, 6.844, 16.669]]}, "structure_after_r2SCAN": {"cell_angstrom": [10.5, 10.5, 29.0], "elements": "O O Si O Si O O O O O Si Si O O O O O O O Si O O Si O O O O O Si O O O O Si O Si O Si O O Si O O O Si O O O Si O Si Si Si Si Si O O O O O O O O O Si Si Si Si O Si O Si Hf O O O Hf Hf O O O O O O Hf Hf O O O O O O O O O O O O O O O Hf Hf O O Hf Hf O O Hf Hf O O O Hf O O Hf Hf Hf O Hf O O O O O Hf O O Hf Hf O Hf O O O O Hf Hf O O Hf Hf Ga O O Ga O Ga O O Ta Ta O O O Ta O Ta O O Ga O O O O O", "tags": "000100110111100000111011001101010000010101100100101111111100111110000000112212212121222121111221222222112111122221221122112121122211211112121112111111111111111111111111", "positions_angstrom": [[3.497, 2.172, 6.126], [4.709, 10.22, 8.453], [0.591, 2.062, 8.488], [7.405, 2.538, 8.855], [2.102, 1.363, 6.136], [1.678, 7.81, 5.028], [8.624, 4.446, 10.099], [2.132, 3.71, 11.073], [9.574, 1.588, 8.144], [0.62, 1.974, 10.069], [7.226, 3.984, 9.46], [9.322, 5.277, 11.315], [4.287, 3.366, 11.986], [1.025, 2.388, 5.471], [9.637, 4.157, 6.219], [4.038, 8.484, 5.68], [7.383, 0.137, 8.095], [5.687, 0.768, 6.286], [4.671, 7.608, 10.793], [3.446, 4.616, 11.334], [9.931, 6.485, 10.426], [10.448, 8.305, 8.761], [4.516, 1.054, 9.409], [6.329, 3.803, 10.794], [1.365, 6.654, 7.409], [8.922, 6.267, 7.84], [8.025, 8.089, 9.63], [2.321, 7.663, 9.665], [2.509, 8.99, 5.786], [8.214, 5.771, 12.411], [2.26, 10.498, 5.261], [3.079, 1.297, 10.083], [4.19, 7.248, 8.057], [8.236, 1.189, 8.963], [9.948, 6.637, 5.493], [6.011, 10.142, 7.427], [7.526, 5.428, 5.799], [3.787, 6.957, 9.589], [5.747, 3.474, 6.201], [4.012, 8.464, 13.247], [4.978, 2.168, 6.74], [10.453, 4.523, 12.147], [1.616, 2.865, 14.221], [4.911, 2.234, 8.384], [9.001, 5.64, 6.348], [5.98, 6.897, 12.991], [5.216, 6.1, 6.161], [1.629, 1.094, 7.685], [1.955, 2.102, 10.934], [0.963, 3.523, 7.848], [4.521, 7.208, 12.376], [9.288, 7.212, 9.114], [6.059, 3.009, 14.363], [1.78, 1.249, 13.852], [7.097, 5.894, 13.557], [3.773, 5.345, 9.905], [3.553, 5.857, 12.408], [2.765, 8.663, 15.848], [6.573, 4.87, 8.254], [2.074, 9.091, 7.339], [6.236, 2.096, 13.034], [5.517, 1.232, 10.695], [8.474, 0.602, 10.434], [4.539, 2.967, 15.034], [5.648, 2.58, 11.6], [6.244, 4.941, 6.647], [4.938, 7.596, 6.689], [1.471, 7.997, 8.334], [6.199, 8.6, 6.961], [1.042, 6.544, 5.81], [1.518, 5.007, 5.526], [0.704, 3.779, 6.246], [9.943, 9.578, 19.696], [4.719, 0.213, 20.204], [6.4, 6.358, 22.12], [9.9, 3.835, 21.93], [8.734, 3.548, 16.21], [8.149, 5.243, 22.412], [8.145, 9.122, 23.866], [8.139, 10.323, 20.245], [6.4, 3.834, 21.928], [7.721, 2.638, 19.982], [2.899, 6.357, 22.122], [7.366, 8.342, 17.091], [4.649, 5.244, 22.412], [1.148, -0.005, 22.398], [8.152, 6.683, 23.932], [8.522, 10.349, 14.97], [9.898, 1.114, 22.112], [6.851, 2.494, 15.688], [2.786, 5.698, 15.55], [5.933, 9.998, 15.56], [5.442, 2.666, 19.102], [4.647, 9.123, 23.87], [4.649, 6.682, 23.935], [0.916, 4.851, 20.177], [6.396, 9.086, 21.916], [4.647, 3.869, 23.881], [9.899, 6.36, 22.11], [4.647, 1.427, 23.927], [9.899, 9.089, 21.914], [6.4, 7.832, 23.503], [5.272, 2.272, 17.157], [10.254, 7.512, 19.528], [2.899, 9.084, 21.916], [0.691, 1.887, 17.828], [9.562, 3.393, 20.01], [10.116, 1.562, 19.442], [6.462, 6.416, 19.026], [1.148, 5.243, 22.411], [9.899, 7.831, 23.497], [1.15, 3.869, 23.883], [1.148, 1.426, 23.929], [2.325, 2.278, 19.165], [2.899, 7.832, 23.503], [2.898, 1.11, 22.111], [1.606, 0.191, 17.41], [4.142, 9.609, 14.831], [9.899, 2.576, 23.51], [6.398, 2.576, 23.508], [7.729, 6.388, 14.984], [0.757, 9.198, 16.375], [8.148, 3.869, 23.884], [1.274, 10.166, 20.134], [2.897, 3.833, 21.927], [4.583, 4.93, 20.251], [9.997, 4.159, 18.176], [4.647, -0.006, 22.396], [1.144, 6.682, 23.932], [6.398, 1.11, 22.114], [6.551, 1.006, 19.82], [3.083, -0.051, 19.042], [8.148, 1.427, 23.931], [3.212, 7.11, 17.191], [9.074, 6.349, 17.284], [2.268, 5.725, 18.401], [3.333, 8.587, 18.486], [1.147, 9.122, 23.869], [2.857, 4.113, 19.628], [8.148, -0.003, 22.397], [10.225, 8.197, 14.895], [8.31, 5.05, 20.303], [6.486, 4.4, 19.704], [2.899, 2.576, 23.506], [10.447, 3.854, 13.803], [7.075, 4.441, 17.447], [1.486, 3.351, 16.726], [9.718, 9.671, 13.809], [0.981, 7.347, 17.147], [9.539, 6.621, 15.482], [1.639, 1.236, 12.254], [3.233, 0.738, 14.311], [2.912, 3.92, 15.746], [6.886, 6.45, 17.296], [9.33, 8.951, 12.271], [10.258, 4.97, 15.299], [0.721, 0.147, 14.491], [0.246, 6.076, 18.512], [6.874, 0.814, 17.815], [7.585, 10.069, 16.52], [9.643, 9.636, 17.614], [3.93, 3.858, 17.378], [8.575, 9.364, 10.757], [4.117, 0.776, 17.395], [9.485, 1.898, 16.764], [8.922, 3.052, 14.302], [6.333, 4.526, 13.937], [5.139, 6.763, 16.626]]}, "run_times": ["melt and quench of 2 cells with the learned potential PET-MAD, 64 runs (168 atoms): 1,980 to 5,431 s each on 4 vCPUs (AMD EPYC, Intel Xeon).", "r²SCAN relaxation, 128 runs (168 atoms): 87 to 1,129 s each on 16 vCPUs (AMD EPYC, Intel Xeon).", "HSE06 single point, 4 runs (168 atoms): 411 to 964 s each on 16 vCPUs (AMD EPYC, Intel Xeon)."]}